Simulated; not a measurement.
{"formula": "Zr3FeB7", "space_group": "Cmcm", "property": "altermagnetism and spin splitting", "method": {"name": "r²SCAN", "program": "dft", "known_error": "Its classing of a given order agreed with a second analysis for all 137 antiferromagnets in our tests, so it is as sure as the calculated order and structure."}, "notes": ["The remaining notes are on the crystal's structure and ground state.", "r²SCAN puts the magnetic metals Cr, Fe and Co too low in energy beside many of their compounds, so one that has been made can seem unstable, most of all where that element is among its competing phases.", "r²SCAN can give a metal moments that are too large, or that the real one lacks, and can choose the wrong order."], "values": {"is_altermagnet": false, "largest_spin_moment_within_a_sphere_μB": 1.4}, "structure": {"cell": {"a": 3.289, "b": 14.863, "c": 8.997}, "sites": [["Zr", "4c", 0, 0.2459, 0.25], ["Zr", "8f", 0, 0.1058, 0.5551], ["Fe", "4c", 0, 0.049, 0.25], ["B", "4c", 0, 0.4456, 0.25], ["B", "8f", 0, 0.2736, 0.5329], ["B", "8f", 0, 0.3688, 0.6519], ["B", "8f", 0, 0.4827, 0.5936]], "relaxed_in": "r²SCAN", "starting_structure": "a calculated one from the Alexandria database"}, "ground_state": {"method": "r²SCAN", "program": "dft", "energy_above_hull_meV_per_atom": 74, "magnetic_order": "antiferromagnetic"}, "notes_on_the_results": {"notes": ["In the calculated order, spins are opposed in all of the Fe–Fe pairs at 3.29 Å and in all at 4.73 Å. The real crystal's pattern can be another.", "It isn't an altermagnet, since a translation takes one spin's atoms to the other's, which makes the two spins' bands the same at every k-point. None of the orders that were searched is one."]}}